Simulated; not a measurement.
{"formula": "SrNi2P2", "space_group": "I4/mmm", "property": "surface energy and work function", "of": {"face": "(1 0 3)", "termination": "Ni, with P at 0.55 Å beneath it as cut"}, "method": {"name": "r²SCAN on a slab", "program": "dft", "known_error": "In our r²SCAN tests, work functions were 0.2 eV too low on average and up to 0.7 (37 faces of 16 crystals), and five elements' mean surface energies within 21% of measurement; compounds' are untested."}, "notes": ["The slab has no spin, so any moment that Ni would take up at the face is left out.", "The surface stress is rough: in our test on one face of a metal, it went from 0.8 to 1.9 N/m with the mesh and the thickness.", "The cut breaks 12.8 Sr–P (3.22 Å), 6.4 Ni–Ni (2.75 Å) and 6.4 Ni–P (2.23 Å) bonds per nm², for the two new faces together.", "The slab is bare and stoichiometric. A learned potential (PET-OMat) chose its cut and starting positions, from which r²SCAN relaxed it. A reconstruction may have been missed, and no other thickness was tried."], "structure": {"cell": {"a": 3.887, "c": 11.105}, "sites": [["Sr", "2a", 0, 0, 0], ["Ni", "4d", 0, 0.5, 0.25], ["P", "4e", 0, 0, 0.3485]], "relaxed_in": "r²SCAN", "starting_structure": "a calculated one from the Materials Project", "slab": {"atoms": 30, "thickness_A": 16.1, "surface_cell": {"a": 3.89, "b": 8.28, "gamma": 103.6}}}, "values": {"surface_energy_J_per_m2": 0.76, "work_function_eV": 3.79, "tensile_surface_stress_averaged_over_directions_N_per_m": 0.8, "outer_atoms_move_out_from_slab_middle_A": {"Ni": -0.41}}, "ground_state": {"method": "r²SCAN", "program": "dft", "energy_above_hull_meV_per_atom": 0, "magnetic_order": "none"}, "notes_on_the_results": {"notes": ["The remaining notes are on the crystal's structure and ground state.", "The crystal's relaxation began in space group Immm with 15 atoms in the primitive cell, and ended within 0.03 Å of the higher symmetry of space group I4/mmm."]}, "run_times": {"this_property": ["The learned potential PET-OMat, first guess at the structure, which DFT may not use (5 atoms): 7 s on 4 vCPUs (AMD EPYC).", "The learned potential PET-OMat, screening and relaxations of candidate slabs, 3 runs (at most 112 atoms): from 26 s (1 face) to 3.4 min (12 faces) on 16 vCPUs, summing to 4.4 min.", "r²SCAN relaxation in a fixed cell (30 atoms, 50 k-points, cell with vacuum, 8 steps): 97 s on 16 vCPUs (AMD EPYC).", "r²SCAN single point (30 atoms, 98 k-points, cell with vacuum): 45 s on 16 vCPUs (AMD EPYC).", "r²SCAN single point, 2 runs: 33 s (10 atoms, 1,200 k-points) and 91 s (5 atoms, 2,450 k-points) on 4 vCPUs.", "r²SCAN relaxation in a fixed cell, 2 runs (cell with vacuum): 31 s (30 atoms, 49 k-points, 4 steps) and 34 s (20 atoms, 60 k-points, 5 steps) on 16 vCPUs (AMD EPYC).", "r²SCAN single point, 2 runs (cell with vacuum): 29 s (20 atoms, 196 k-points) and 46 s (30 atoms, 100 k-points) on 16 vCPUs (AMD EPYC).", "r²SCAN single point (5 atoms, 3,528 k-points): 56 s on 4 vCPUs (AMD EPYC).", "Together these used 2.6 vCPU-hours.", "These runs were for 3 cuts of its faces together."]}}